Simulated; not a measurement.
{"subject": "4H-SiC with Pb on 1.56% of the Si sites (7.6×10²⁰ cm⁻³)", "series": ["Dopants on 1.56% of the Si sites of 4H-SiC (7.6×10²⁰ cm⁻³)", "Pb on Si in 4H-SiC"], "host": {"name": "4H-SiC", "space_group": "P6_3mc", "conventional_vectors_ang": {"a": [1.539, -2.665, 0.0], "b": [-3.078, 0.0, 0.0], "c": [0.0, 0.0, -10.077]}, "about": "Its lattice was relaxed beforehand in our DFT code, with r²SCAN.", "conduction_edge_at": "M", "valence_edge_at": "Γ"}, "cell": {"about": "One neutral dopant in a periodic cell with the undoped lattice, so the dopants form an ordered array, all of them substitutional, with no pairs, clusters or compensating defects. It doesn't show whether so much can be dissolved, or how much of it would be active in a real sample. In particular, one neutral dopant can't form a negative DX centre by taking another's electron.", "formula": "Si63C64Pb", "nearest_dopants_apart_ang": 10.1, "vectors_ang": [[0.0, 0.0, 10.077], [12.311, 0.0, 0.0], [-6.156, 10.662, 0.0]]}, "structure": {"method": "r²SCAN in VASP 6.6.1 (our patched build), on a k-mesh of 3×3×3, through Γ, with our own optimiser. PBEsol first relaxed 12 starts with no symmetry in a cell of 72 atoms: the dopant on each of the 2 distinct sites, and on the best one or two, with its neighbours moved out or in, with a bond broken in either of two ways, and shaken. r²SCAN then relaxed the lowest few there, each with the symmetry that it nearly had, and the best once more with no symmetry and a bond stretched. The lowest, and up to three others that might be lower at this concentration, were then relaxed in this cell. A form with less symmetry is taken only if it's lower by about 0.03 eV. In r²SCAN, a dopant whose valence differs from the replaced atom's began with a moment, and unless one is given lost it, or was lower without it. A hybrid's own relaxation, which wasn't run, might trap a carrier that this leaves free.", "site": "Si 2b, beside 4 C (hexagonal)", "point_group": "3m", "keeps_the_site's_symmetry": true, "dopant's_move_ang": 0.01, "bonds_ang": ["C 2.146", "C 2.146", "C 2.146", "C 2.154"], "the_replaced_atom's_bonds_ang": ["C 1.886", "C 1.886", "C 1.886", "C 1.895"], "atoms_near_the_dopant_ang": ["Pb 0.000 0.000 0.000", "C 1.749 1.010 -0.725", "C -1.749 1.010 -0.725", "C 0.000 -2.020 -0.725", "C 0.000 0.000 2.154", "Si -1.577 2.705 -0.015", "Si 1.554 -2.718 -0.015", "Si 3.131 0.013 -0.015", "Si 1.577 2.705 -0.015", "Si -3.131 0.013 -0.015", "Si -1.554 -2.718 -0.015", "Si 1.561 0.901 2.572", "Si -1.561 0.901 2.572", "Si 0.000 -1.802 2.572", "Si 1.578 0.911 -2.566", "Si -1.578 0.911 -2.566", "Si 0.000 -1.822 -2.566", "C -1.541 2.662 1.886", "C 1.535 -2.665 1.886", "C 3.075 0.003 1.886", "C 1.541 2.662 1.886", "C -3.075 0.003 1.886", "C -1.535 -2.665 1.886", "C 0.000 3.552 -0.635", "C 3.076 -1.776 -0.635", "C -3.076 -1.776 -0.635", "C 1.540 -0.889 -3.140", "C 0.000 1.778 -3.140", "C -1.540 -0.889 -3.140"], "other_forms": [{"energy_over_it_eV": 0.09, "site": "Si 2a, beside 4 C (quasi-cubic)", "point_group": "3m", "keeps_the_site's_symmetry": true, "dopant's_move_ang": 0.03, "bonds_ang": ["C 2.145", "C 2.147", "C 2.147", "C 2.147"]}], "notes": ["Another site or form lies close, and the other methods might prefer it."]}, "lattice_strain": {"method": "r²SCAN in VASP 6.6.1 (our patched build): the doped cell's stress, less the undoped cell's and corrected for the plane waves' cutoff and the forces left on its atoms, over the host's stiffness. This is the strain that would free the cell, to first order, averaged over the dopant's orientations. It includes the free carriers' own effect. The bands below are at the undoped lattice, and the gap's further change is the undoped host's under this strain, in r²SCAN.", "known_error": "Against measured lattices, for 17 dopants in Si, Ge, diamond, GaAs, GaSb and two oxides, the median error in the strain over the dopants' density was 0.25 Å³, or 9%, with every sign right, which passed our check. In those oxides, Nb's in SrTiO₃ was 1% too large, and Sn's in In₂O₃ 37% too small. It has no layered host.", "mean_linear_strain_percent": 0.317, "by_axis_percent": {"across c": 0.318, "along c": 0.315}, "linear_strain_over_the_dopants'_density_ang3": 4.19, "gap's_further_change_eV": -0.004}, "bands": {"method": "Each method is a self-consistent run in VASP 6.6.1 (our patched build) on the structure above, with a Gaussian smearing of 0.08 eV and no spin–orbit coupling. Our own script unfolds its orbitals by projecting them on the host's Bloch states. A doped cell's band edge is where most of the weight of the host's edge state has gone, so the dopant's own states may lie in the gap beyond it. Where the dopant splits degenerate states, an edge or valley is the mean of those that fold onto one k-point of the cell. Changes are from the same cell with no dopant, and an edge's own shift is against the mean potential at the cores of the host's atoms beyond the dopant's neighbours. A share on an atom is that of the weight within all the atoms' spheres. Carriers count as free where over half of their orbital (or 35%, if that gives a whole number of them) lies on the host's few states nearest the edge, or nearly all on its nearest dozen, and the edge itself holds some. Two filled orbitals that share one such state evenly count as one. The plane waves reach 430 eV, with the PAW files C_GW, Pb_d_GW and Si_GW. HSE06 takes Pb_d for the dopant. The array folds host states near the conduction edge onto each other, and the dopant's self-consistent potential mixes them. The scattering potential is the root-mean-square matrix element between those that first become nearly level, about 0.00 eV from the edge and 1.18 Å⁻¹ apart, times the cell's volume. Where a second band is nearly level at the same wavevector, the mean includes the element with it too, which may be zero by symmetry. In the Born approximation the rate of scattering between them goes as its square. It isn't a mobility, and says nothing of scattering between other states. It's left out where the dopant mixes them strongly with further levels.", "known_error": "For 11 isovalent dopants in tetrahedral hosts and In₂O₃, HSE06's change of gap, with the lattice free, always had the measured sign, and a median error of 0.02 eV, or 18% (15 to 34% in the meta-GGAs). It missed our check on the differences between one host's dopants. In our tests on F in ZnO and Al in Si, a cutoff of 620 eV with finer grids moved the meta-GGAs' change of gap, Fermi level and mass by at most 1%. For Al in 54 atoms of Si, a finer k-mesh moved HSE06's by 3%, 1% and under 1%. The array's shape matters. For 147 dopants in two shapes of cell, scaled to one concentration, r²SCAN's change of gap differed by a median of 0.012 eV (28% of it), and for one in ten by over 0.04 eV, or more than its own size.", "HSE06, a screened hybrid": {"k_mesh": "2×2×2, shifted off Γ", "spin": "It was run without spin.", "outcome": "It gives no free carriers.", "undoped_gap_eV": 3.136, "gap_change_eV": -0.017, "conduction_edge": {"shift_eV": 0.012, "weight_kept_percent": 91, "on_the_dopant_percent": 0.8, "split_between": [{"shift_eV": -0.017, "weight_percent": 29}, {"shift_eV": 0.026, "weight_percent": 62}]}, "valence_edge": {"shift_eV": 0.029, "weight_kept_percent": 90, "on_the_dopant_percent": 2.7, "split_between": [{"shift_eV": -0.371, "weight_percent": 8}, {"shift_eV": 0.029, "weight_percent": 90}]}, "gap_between_the_cell's_filled_and_empty_bands_at_the_k_points_run_eV": 3.09, "conduction_band_at_the_level_that_one_electron_for_each_dopant_would_reach": {"slope_over_the_undoped_band's": 1.01, "at_each_pair_of_k_points": [1.02, 1.0], "with_only_the_seven_nearest_put_down_to_the_array": 1.0, "with_the_array's_own_slowing": 1.0, "weight_kept_percent": 96, "on_the_dopant_percent": 0.9, "mostly_in_its_shell": "d", "on_the_replaced_atom_when_undoped_percent": 1.1}, "scattering_potential_for_electrons_eV_ang3": 19.0}, "r²SCAN, a meta-GGA": {"k_mesh": "4×4×4, shifted off Γ", "spin": "It was run without spin.", "outcome": "It gives no free carriers.", "undoped_gap_eV": 2.605, "gap_change_eV": -0.013, "conduction_edge": {"shift_eV": 0.015, "weight_kept_percent": 92, "on_the_dopant_percent": 1.0, "split_between": [{"shift_eV": -0.015, "weight_percent": 30}, {"shift_eV": 0.029, "weight_percent": 62}]}, "valence_edge": {"shift_eV": 0.028, "weight_kept_percent": 90, "on_the_dopant_percent": 2.7, "split_between": [{"shift_eV": -0.359, "weight_percent": 8}, {"shift_eV": 0.028, "weight_percent": 90}]}, "gap_between_the_cell's_filled_and_empty_bands_at_the_k_points_run_eV": 2.562, "conduction_band_at_the_level_that_one_electron_for_each_dopant_would_reach": {"slope_over_the_undoped_band's": 1.01, "at_each_pair_of_k_points": [1.02, 1.0], "with_only_the_seven_nearest_put_down_to_the_array": 1.0, "with_the_array's_own_slowing": 1.0, "weight_kept_percent": 96, "on_the_dopant_percent": 1.0, "mostly_in_its_shell": "d", "on_the_replaced_atom_when_undoped_percent": 1.2}, "scattering_potential_for_electrons_eV_ang3": 19.0}, "TASK, a meta-GGA made for band gaps": {"k_mesh": "4×4×4, shifted off Γ", "spin": "It was run without spin.", "outcome": "It gives no free carriers.", "undoped_gap_eV": 2.955, "gap_change_eV": -0.012, "conduction_edge": {"shift_eV": 0.019, "weight_kept_percent": 94, "on_the_dopant_percent": 1.2, "split_between": [{"shift_eV": -0.011, "weight_percent": 31}, {"shift_eV": 0.033, "weight_percent": 63}]}, "valence_edge": {"shift_eV": 0.031, "weight_kept_percent": 90, "on_the_dopant_percent": 2.6, "split_between": [{"shift_eV": -0.376, "weight_percent": 8}, {"shift_eV": 0.031, "weight_percent": 90}]}, "gap_between_the_cell's_filled_and_empty_bands_at_the_k_points_run_eV": 2.913, "conduction_band_at_the_level_that_one_electron_for_each_dopant_would_reach": {"slope_over_the_undoped_band's": 0.99, "at_each_pair_of_k_points": [1.01, 0.99], "with_only_the_seven_nearest_put_down_to_the_array": 0.99, "with_the_array's_own_slowing": 0.99, "weight_kept_percent": 92, "on_the_dopant_percent": 1.1, "mostly_in_its_shell": "d", "on_the_replaced_atom_when_undoped_percent": 1.1}, "scattering_potential_for_electrons_eV_ang3": 19.0}, "LAK, a meta-GGA made for gaps and bonding": {"k_mesh": "4×4×4, shifted off Γ", "spin": "It was run without spin.", "outcome": "It gives no free carriers.", "undoped_gap_eV": 3.008, "gap_change_eV": -0.029, "conduction_edge": {"shift_eV": 0.012, "weight_kept_percent": 92, "on_the_dopant_percent": 1.0, "split_between": [{"shift_eV": -0.018, "weight_percent": 30}, {"shift_eV": 0.027, "weight_percent": 63}]}, "valence_edge": {"shift_eV": 0.041, "weight_kept_percent": 87, "on_the_dopant_percent": 3.3, "split_between": [{"shift_eV": -0.342, "weight_percent": 10}, {"shift_eV": 0.041, "weight_percent": 87}]}, "gap_between_the_cell's_filled_and_empty_bands_at_the_k_points_run_eV": 2.949, "conduction_band_at_the_level_that_one_electron_for_each_dopant_would_reach": {"slope_over_the_undoped_band's": 1.01, "at_each_pair_of_k_points": [1.02, 1.0], "with_only_the_seven_nearest_put_down_to_the_array": 1.0, "with_the_array's_own_slowing": 1.0, "weight_kept_percent": 96, "on_the_dopant_percent": 1.0, "mostly_in_its_shell": "d", "on_the_replaced_atom_when_undoped_percent": 1.2}, "scattering_potential_for_electrons_eV_ang3": 20.0}, "agreement": "The methods agree on the number of free carriers. At the undoped lattice the gap narrows in HSE06, r²SCAN, TASK and LAK."}, "run_times": ["PBEsol relaxation of a doped cell in VASP, 12 runs (72 atoms): 184 to 326 s each on 8 vCPUs (AMD EPYC, Intel Xeon).", "r²SCAN relaxation of a doped cell in VASP, 2 runs (72 atoms): 594 to 817 s each on 16 vCPUs (AMD EPYC).", "r²SCAN relaxation of a doped cell in VASP, 3 runs (72 to 128 atoms): 725 to 977 s each on 32 vCPUs (AMD EPYC).", "r²SCAN stress of the doped cell in VASP (128 atoms): 1,388 s on 32 vCPUs (AMD EPYC).", "r²SCAN stress of the undoped cell in VASP (128 atoms): 677 s on 32 vCPUs (AMD EPYC).", "r²SCAN bands of the doped cell in VASP (128 atoms): 861 s on 32 vCPUs (AMD EPYC).", "r²SCAN bands of the undoped cell in VASP (128 atoms): 882 s on 32 vCPUs (AMD EPYC).", "TASK bands of the doped cell in VASP (128 atoms): 1,157 s on 32 vCPUs (Intel Xeon).", "TASK bands of the undoped cell in VASP (128 atoms): 765 s on 32 vCPUs (AMD EPYC).", "LAK bands of the doped cell in VASP (128 atoms): 1,016 s on 32 vCPUs (AMD EPYC).", "LAK bands of the undoped cell in VASP (128 atoms): 744 s on 32 vCPUs (Intel Xeon).", "HSE06 bands of the doped cell in VASP (128 atoms): 5,937 s on 32 vCPUs (Intel Xeon).", "HSE06 bands of the undoped cell in VASP (128 atoms): 5,577 s on 32 vCPUs (AMD EPYC)."]}